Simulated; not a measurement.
{"formula": "CdS", "space_group": "P6_3mc", "property": "the optical frequencies, with the atoms that move in each", "method": {"name": "lattice dynamics at Γ, starting from the crystal as relaxed in PBE+D3", "program": "our DFT code", "run_in": "PBE+D3", "as_run": ["Our DFT code calculated the vibrations at Γ by perturbation theory in PBE+D3, for the relaxed crystal."], "in_general": "The harmonic frequencies at the zone centre of the primitive cell are calculated in the ground state's own method and magnetic order, for a metal or an insulator. They leave out the longitudinal shift, anharmonicity and the rest of the zone, so they can't show that a crystal is stable. Against 15 or more crystals' measurements, r²SCAN's and HSE06's highest frequency was typically 2 or 3% off, more if soft. Our DFT code gives the force constants, or VASP the forces on displaced atoms, from which our own scripts take them. The scripts impose the crystal's symmetry and the acoustic sum rule, and find the modes."}, "notes": ["Our DFT code calculated the vibrations at Γ by perturbation theory in PBE+D3, for the relaxed crystal."], "values": {"lowest_optical_vibration_at_Γ_in_cm⁻¹": 39, "highest_vibration_at_Γ_without_the_longitudinal_shift_in_cm⁻¹": 294}, "structure": {"cell": {"a": 4.144, "c": 6.744}, "sites": [["Cd", "2b", "1/3", "2/3", 0], ["S", "2b", "1/3", "2/3", 0.3766]], "relaxed_in": "PBE+D3", "starting_structure": "a measured one from the Crystallography Open Database"}, "notes_on_the_results": {"notes": ["Optical vibrations at Γ in cm⁻¹, each with the element that has the largest share of its kinetic energy: 39 (×2, 83% Cd), 133 (97% Cd), 227 (78% S), 235 (×2, 78% S), 248 (×2, 83% S), 294 (97% S). In a polar crystal these are the transverse frequencies.", "Each element's frequency in cm⁻¹, if one of its atoms moved in every primitive cell, all in step, with the other atoms held, as a root mean square over sites and directions: Cd 115 and S 228. The root mean square of all the frequencies at Γ, with the three acoustic ones as zero, is 181 cm⁻¹."]}, "run_times": {"this_calculation": ["Our DFT code, PBE+D3 DFPT Γ-point phonons with their ground state (4 atoms, 320 k-points): 48 s on 4 vCPUs (Intel Xeon).", "Our DFT code, PBE+D3 DFPT Γ-point phonons with their ground state (4 atoms, 1,152 k-points): 50 s on 16 vCPUs (Intel Xeon).", "Together these used 17 vCPU-minutes."]}}